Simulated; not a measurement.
{"formula": "SrVO2(SeO3)F", "space_group": "Pbca", "property": "relaxed structure and formation energy", "method": {"name": "r²SCAN", "program": "dft", "known_error": "On oxides and halides in our tests, it missed measured formation enthalpies by 0.07 eV per atom and volumes by 1% on average. Its competing phases and elements may have used any of our builds. Put on one zero, their energies agreed within 0.13 meV per atom in nine of ten, but about one magnetic run in fifty ended in another state."}, "notes": ["A learned potential took the relaxation's first steps, and DFT finished it. No distortion of lower symmetry was looked for, except any that an order of spins or orbitals brings, so the crystal may be unstable against one.", "The hull is built from a list of measured and predicted phases of these elements, in the same method. Most of those were relaxed by a learned potential and then loosely by DFT, which in a few left the potential's cell as it was.", "In our tests the cohesive energies of 22 transition metals missed by 0.4 eV per atom on average, and a compound carries its elements' errors in proportion.", "A label such as O1 counts that element's sites, in the structure's order.", "Our list of phases has no other structure of this formula, so none was compared.", "In our tests on thirteen oxides of pentavalent V, the gap in r²SCAN was from 13% narrower than the measured one to 30% wider, and more often wider."], "structure": {"cell": {"a": 8.033, "b": 12.888, "c": 9.806}, "sites": [["Sr", "8c", 0.136, 0.1792, 0.2341], ["V", "8c", 0.0862, 0.5962, 0.9511], ["Se", "8c", 0.1707, 0.5915, 0.5542], ["O", "8c", 0.0484, 0.0158, 0.373], ["O", "8c", 0.1284, 0.6122, 0.391], ["O", "8c", 0.1363, 0.1545, 0.5692], ["O", "8c", 0.1859, 0.6684, 0.8428], ["O", "8c", 0.2288, 0.0387, 0.0575], ["F", "8c", 0.0982, 0.7011, 0.1061]], "relaxed_in": "r²SCAN", "before_relaxation": {"source": "a measured one from the Crystallography Open Database", "space_group": "Pbca", "cell": {"a": 8.028, "b": 12.927, "c": 9.782}, "sites": [["Sr", "8c", 0.1351, 0.178, 0.2314], ["V", "8c", 0.0872, 0.5965, 0.9522], ["Se", "8c", 0.171, 0.5923, 0.554], ["O", "8c", 0.0489, 0.0144, 0.3711], ["O", "8c", 0.1301, 0.6131, 0.3909], ["O", "8c", 0.1374, 0.1551, 0.5701], ["O", "8c", 0.1881, 0.6677, 0.8443], ["O", "8c", 0.2269, 0.0374, 0.0577], ["F", "8c", 0.0972, 0.7003, 0.1082]]}}, "values": {"formation_energy_eV_per_atom": -2.395, "energy_above_hull_meV_per_atom": 0, "cohesive_energy_eV_per_atom": 5.07, "band_gap_eV": 3.29, "gap_is_direct": true, "least_direct_gap_eV": 3.29, "density_g_per_cm3": 4.14, "volume_Å3_per_atom": 14.1, "magnetic_order": "none", "dimensions_of_bonding": 3, "is_polar": false, "nearest_neighbours_Å": {"V–O": 1.62, "Se–O": 1.66, "V–F": 2.04, "Sr–F": 2.46}, "neighbours": {"Sr": "2 F at 2.46 and 2.49 Å and 6 O at 2.59 to 2.68 Å [2 more O at 3.30 to 3.33 Å]", "V": "5 O (2 at 1.62 to 1.66, 2 at 1.95 to 1.96 and 1 at 2.28 Å, the nearest two 107° apart) and 1 F at 2.04 Å [VO₅F octahedron, uneven bonds, angles 76 to 107°]", "Se": "3 O (1 at 1.66, 1 at 1.74 and 1 at 1.76 Å) [SeO₃ trigonal pyramid]", "O1": "2 V at 1.66 and 2.28 Å (98° apart) and 1 Sr at 2.61 Å", "O2": "1 Se at 1.66 Å and 2 Sr at 2.59 and 2.60 Å", "O3 and O5": "1 Se at 1.74 to 1.76 Å, 1 V at 1.95 to 1.96 Å (Se–O–V 124 to 128°) and 1 Sr at 2.61 to 2.68 Å", "O4": "1 V at 1.62 Å and 1 Sr at 2.65 Å", "F": "1 V at 2.04 Å and 2 Sr at 2.46 and 2.49 Å"}, "shortest_distances_of_other_pairs_Å": {"V–V": 3.0, "Sr–V": 3.72}, "lowest_mixture_of_other_formulas": [{"formula": "Sr2V2O4(SeO3)3", "space_group": "P2_1/c", "share_of_atoms": 0.556, "formation_energy_eV_per_atom": -2.024, "structure_is_from": "the Materials Project"}, {"formula": "V2O3(SeO3)2", "space_group": "P2_1/c", "share_of_atoms": 0.181, "formation_energy_eV_per_atom": -1.676, "structure_is_from": "the Materials Project"}, {"formula": "SrF2", "space_group": "Fm-3m", "share_of_atoms": 0.167, "formation_energy_eV_per_atom": -4.24, "structure_is_from": "the Materials Project"}, {"formula": "V2O5", "space_group": "P4/n", "share_of_atoms": 0.097, "formation_energy_eV_per_atom": -2.478, "structure_is_from": "our own calculations"}], "energy_above_that_mixture_meV_per_atom": -21}, "measured": ["Measured at an unlisted temperature: a = 8.028 Å, b = 12.927 Å and c = 9.782 Å (Liang et al., Dalton Transactions, 2017; COD 7045074). The relaxed volume is the same. In the measured cell, the relaxed fractional coordinates put every atom within 0.04 Å of its measured place.", "Measured: volume 14.10 Å³/atom (293 K, diffraction)."], "notes_on_the_results": {"notes": ["Through its 6 O and 2 F, Sr shares edges with 2 Sr and 2 V, and corners with 3 V and 4 Se. Through its 5 O and 1 F, V shares edges with 2 Sr and 1 V, and corners with 3 Sr and 2 Se. Through its 3 O, Se shares corners with 4 Sr and 2 V.", "The formation energy is relative to fcc Sr (ferromagnetic in r²SCAN, unlike the real metal; the moments lower that metal by about 8 meV per Sr atom), bcc V, trigonal Se, O₂ molecules and F₂ molecules.", "The V₂O₅ in the mixture lies 12 meV per atom below a measured form, which is in space group Pmmn (COD 2020756).", "The relaxed crystal is itself among the listed phases, and the Materials Project or the COD lists a sample in its space group.", "No moments survive from a start with parallel spins.", "The band gap is direct, at Γ. The conduction bands are as low at the zone-boundary point k = (0, 0, 0.5), to within 0.01 eV. Here k is in the reciprocal axes of the conventional cell."]}, "run_times": {"relaxation_and_ground_state": ["The learned potential PET-OMat, first guess at the structure, which DFT may not use (72 atoms): 15 s on 4 vCPUs (AMD EPYC).", "r²SCAN single point, 2 runs (72 atoms): 35 s (12 k-points, spin-polarised) and 35 s (54 k-points) on 16 vCPUs (AMD EPYC).", "r²SCAN relaxation (72 atoms, 12 k-points, 7 steps): 22 s on 16 vCPUs (AMD EPYC).", "r²SCAN single point with band energies, 2 runs (72 atoms, 12 k-points): 30 s (bands at 15 k-points) and 54 s (bands at 48 k-points) on 16 vCPUs (AMD EPYC).", "Together these used 48 vCPU-minutes."]}}